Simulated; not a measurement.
{"formula": "Ag4Au3Zn", "space_group": "C2/m", "property": "electric field gradients and quadrupole couplings", "method": {"name": "r²SCAN", "program": "dft", "known_error": "These runs use's own PAW data, which differ from the ground state's."}, "notes": ["The gradients are for atoms at rest. Vzz is the tensor's principal value of largest size. A coupling is the size of eQVzz/h, for the isotope's tabulated quadrupole moment Q (Stone, IAEA, INDC(NDS)-0833, 2021). A site's number counts its element's sites in the structure's order.", "Spin–orbit coupling is left out, which can move the gradients at and beside Au. In our tests it moved some heavy elements' by next to nothing, and Bi's in Bi₂Se₃ by over half."], "caution": "Some of these results are doubtful; see the notes after them.", "values": {"sites": {"Ag1": {"Vzz_1e21_V_per_m2": -2.75, "asymmetry": 0.01}, "Ag2": {"Vzz_1e21_V_per_m2": -3.13, "asymmetry": 0.4}, "Au1": {"Vzz_1e21_V_per_m2": 7.08, "asymmetry": 0.1, "Vzz_axis": "at 33° to its shortest bond (to Zn)", "isotope": "197Au", "quadrupole_coupling_size_MHz": 93.6, "highest_NQR_line_MHz": 46.9}, "Au2": {"Vzz_1e21_V_per_m2": 9.3, "asymmetry": 0.18, "Vzz_axis": "at 90° to its shortest bond (to Au)", "isotope": "197Au", "quadrupole_coupling_size_MHz": 123, "highest_NQR_line_MHz": 61.9}, "Zn": {"Vzz_1e21_V_per_m2": -1.1, "asymmetry": 0.33, "isotope": "67Zn", "quadrupole_coupling_size_MHz": 3.25, "highest_NQR_line_MHz": 0.956}}}, "structure": {"cell": {"a": 19.435, "b": 2.928, "c": 4.92, "beta": 104.07}, "sites": [["Ag", "4i", 0.1202, 0, 0.4714], ["Ag", "4i", 0.3753, 0, 0.0288], ["Au", "2a", 0, 0, 0], ["Au", "4i", 0.2509, 0, 0.253], ["Zn", "2d", 0, 0.5, 0.5]], "relaxed_in": "r²SCAN", "starting_structure": "a calculated one from the Alexandria database"}, "ground_state": {"method": "r²SCAN", "program": "dft", "energy_above_hull_meV_per_atom": 47, "magnetic_order": "none"}, "notes_on_the_results": {"notes": ["By Löwdin's projections in the DFT code, Au1's d orbitals hold 9.79 electrons, and dxy + dx²−y² − (dxz + dyz)/2 − dz² is 0.00, with z along the axis of Vzz; Au2's d orbitals hold 9.78 electrons, and dxy + dx²−y² − (dxz + dyz)/2 − dz² is −0.01, with z along the axis of Vzz. These counts move charge from anions to cations, so they compare only between sites with like neighbours, and to about 0.03 electron. A positive imbalance makes Vzz more positive, but uneven p orbitals, which aren't counted, often outweigh it.", "The gradient at Au1 and Au2 is less sure than the known error says. Those of linear gold(I) were 11 to 38% too small, and those of square-planar gold(III) up to 1.9 mm/s off, most of all where the measured one is near zero.", "At Ag1, Ag2 and Zn, a coarser mesh of k-points may change the gradient by up to a quarter, or by 0.04 × 10²¹ V/m² where it is small."]}, "run_times": {"this_property": ["r²SCAN single point with electric field gradients (8 atoms, 3,240 k-points): 81 s on 16 vCPUs (Intel Xeon).", "r²SCAN single point with electric field gradients on a coarser k-mesh as a check (8 atoms, 1,620 k-points): 74 s on 4 vCPUs (Intel Xeon).", "r²SCAN single point (8 atoms, 720 k-points): 19 s on 16 vCPUs (AMD EPYC).", "Together these used 32 vCPU-minutes."]}}